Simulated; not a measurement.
{"formula": "Ba4CaH10", "space_group": "R-3m", "property": "Bader charges", "method": {"name": "r²SCAN, with Bader's analysis of the density", "program": "our DFT code", "known_error": "In our tests on over 100 crystals, our DFT code's and VASP's mean charges of an element differed by 0.01 e in the median, and by about 0.3 e at most, in perchlorates, where our DFT code's match a calculation with all the electrons."}, "notes": ["A Bader charge is not an oxidation state: in a salt it's usually smaller, and in an alloy it also counts how the atoms share the space.", "Our own script averages the atoms' charges, and gives any maximum of the density on a bond between two like atoms of a non-metal or metalloid to those atoms."], "structure": {"cell": {"a": 4.374, "c": 53.047}, "sites": [["Ba", "6c", 0, 0, 0.2016], ["Ba", "6c", 0, 0, 0.395], ["Ca", "3a", 0, 0, 0], ["H", "6c", 0, 0, 0.0434], ["H", "6c", 0, 0, 0.1499], ["H", "6c", 0, 0, 0.2536], ["H", "6c", 0, 0, 0.3447], ["H", "6c", 0, 0, 0.4471]], "relaxed_in": "r²SCAN", "starting_structure": "a calculated one from the Alexandria database"}, "values": {"mean_charges_e": {"Ba": 1.47, "Ca": 1.55, "H": -0.74}, "mean_basin_volumes_Å3": {"Ba": 28.9, "Ca": 15.4, "H": 15.9}}, "ground_state": {"method": "r²SCAN", "program": "our DFT code", "energy_above_hull_meV_per_atom": 66, "magnetic_order": "none"}, "notes_on_the_results": {"notes": ["The remaining notes are on the crystal's structure and ground state.", "At its size, the gap in r²SCAN is typically 20 to 40% too narrow, by our tests, and can be under half the real one."]}, "run_times": {"this_property": ["Our DFT code, r²SCAN single point with Bader charges (15 atoms, 169 k-points): 13 s on 4 vCPUs (Intel Xeon)."]}}